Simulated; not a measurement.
{"formula": "In(TeO3)F", "space_group": "P2_1/c", "property": "phonon spectrum", "method": {"name": "harmonic phonons by finite displacements in r²SCAN+rVV10", "program": "The DFT code for the forces and phonopy 4.13 for the interpolation, with our own scripts for the force constants and sums", "known_error": "In our tests of r²SCAN on insulators without moments, the highest optical frequency at Γ, without any longitudinal shift, was typically 1.3% from the measured one (91 crystals) and the entropy at 298 K 1.2% (62), with nine in ten within about 6 and 4%, but one soft polar mode was 30% too low."}, "notes": ["The force constants are from frozen waves at 8 distinct wavevectors, on a superlattice that is at least 10 Å across.", "The LO–TO splitting is from Born charges and ε∞ found by perturbation theory with r²SCAN.", "The optical frequencies at Γ are without the shift of the longitudinal modes.", "The sums over the modes are given whether or not the crystal survives to each temperature, and leave out anharmonicity and thermal expansion.", "An instability between the calculated wavevectors could be missed, as could a weak one to a uniform strain.", "The Debye temperature is that of a Debye spectrum with the same mean frequency, and can lie far from the usual one, which rests on the sound waves.", "The dispersion's lines are in the reciprocal axes of the conventional cell, and run from Γ up to the wave that doubles the primitive cell. A point with * is interpolated, which is least sure for the lowest branches, and can make a real mode imaginary. At ζ = 0 the longitudinal modes have their shift for that direction.", "Wavevectors q are in the reciprocal axes of the conventional cell.", "The values leave out spin–orbit coupling.", "The remaining notes are on the crystal's structure and ground state.", "The gap in r²SCAN+rVV10 is typically 20 to 30% too narrow, by our tests."], "caution": "Some of these results are doubtful; see the notes after them.", "values": {"has_imaginary_modes": false, "highest_frequency_cm-1": 734, "optical_frequencies_at_gamma_cm-1": [49, 56, 62, 68, 70, 80, 111, 122, 128, 134, 137, 137, 141, 144, 146, 154, 160, 162, 171, 173, 186, 189, 195, 195, 206, 208, 227, 227, 242, 246, 248, 251, 275, 276, 276, 279, 286, 304, 307, 327, 329, 331, 340, 354, 358, 404, 409, 411, 414, 485, 503, 511, 511, 523, 536, 543, 558, 585, 590, 616, 627, 640, 643, 673, 677, 698, 716, 717, 720], "highest_longitudinal_frequency_at_gamma_cm-1": 734, "frequencies_at_zone_boundary_cm-1": {"q = (1/2, 0, 0)": [19, 21, 51, 52, 53, 57, 68, 79, 87, 110, 116, 120, 134, 138, 138, 146, 149, 152, 154, 156, 156, 176, 177, 180, 189, 190, 194, 205, 210, 224, 228, 244, 250, 253, 257, 273, 281, 282, 282, 291, 295, 313, 323, 327, 337, 353, 364, 386, 403, 406, 413, 415, 486, 503, 512, 523, 526, 536, 544, 558, 586, 590, 615, 625, 640, 659, 673, 676, 718, 719, 720, 729], "q = (0, 0, 1/2)": [38, 38, 49, 49, 68, 68, 91, 91, 97, 97, 114, 114, 116, 116, 137, 137, 152, 152, 159, 159, 165, 165, 173, 173, 190, 190, 205, 205, 221, 221, 239, 239, 251, 251, 259, 259, 272, 272, 279, 279, 316, 316, 329, 329, 346, 346, 359, 359, 412, 412, 424, 424, 498, 498, 514, 514, 531, 531, 555, 555, 606, 606, 631, 631, 661, 661, 690, 690, 706, 706, 720, 720], "q = (1/2, 0, 1/2)": [48, 48, 54, 54, 63, 63, 87, 87, 98, 98, 112, 112, 121, 121, 134, 134, 154, 154, 159, 159, 164, 164, 171, 171, 190, 190, 203, 203, 221, 221, 241, 241, 252, 252, 265, 265, 269, 269, 278, 278, 320, 320, 325, 325, 342, 342, 368, 368, 410, 410, 424, 424, 498, 498, 516, 516, 532, 532, 554, 554, 606, 606, 629, 629, 666, 666, 669, 669, 711, 711, 726, 726], "q = (0, 1/2, 0)": [54, 54, 73, 73, 81, 81, 90, 90, 95, 95, 110, 110, 115, 115, 136, 136, 143, 143, 153, 153, 166, 166, 186, 186, 189, 189, 211, 211, 217, 217, 230, 230, 251, 251, 276, 276, 290, 290, 299, 299, 309, 309, 332, 332, 343, 343, 350, 350, 392, 392, 442, 442, 497, 497, 520, 520, 548, 548, 562, 562, 607, 607, 616, 616, 638, 638, 672, 672, 705, 705, 733, 733], "q = (1/2, 1/2, 0)": [59, 59, 73, 73, 82, 82, 88, 88, 93, 93, 110, 110, 114, 114, 139, 139, 144, 144, 148, 148, 170, 170, 186, 186, 189, 189, 209, 209, 217, 217, 233, 233, 248, 248, 272, 272, 298, 298, 299, 299, 321, 321, 327, 327, 331, 331, 353, 353, 392, 392, 442, 442, 498, 498, 517, 517, 548, 548, 558, 558, 606, 606, 616, 616, 636, 636, 676, 676, 704, 704, 733, 733], "q = (1/2, 1/2, 1/2)": [62, 62, 65, 65, 80, 80, 91, 91, 99, 99, 113, 113, 127, 127, 137, 137, 148, 148, 150, 150, 164, 164, 174, 174, 200, 200, 203, 203, 209, 209, 226, 226, 251, 251, 268, 268, 302, 302, 311, 311, 325, 325, 327, 327, 345, 345, 346, 346, 415, 415, 419, 419, 496, 496, 509, 509, 539, 539, 553, 553, 604, 604, 630, 630, 638, 638, 676, 676, 716, 716, 724, 724], "q = (0, 1/2, 1/2)": [65, 65, 66, 66, 80, 80, 91, 91, 93, 93, 112, 112, 126, 126, 140, 140, 146, 146, 156, 156, 161, 161, 171, 171, 202, 202, 204, 204, 206, 206, 224, 224, 254, 254, 271, 271, 297, 297, 302, 302, 330, 330, 331, 331, 342, 342, 350, 350, 413, 413, 419, 419, 502, 502, 508, 508, 539, 539, 555, 555, 604, 604, 628, 628, 642, 642, 672, 672, 719, 719, 722, 722]}, "dispersion_cm-1": {"(ζ, 0, 0)": {"ζ = 0": [0, 0, 0, 49, 56, 62, 68, 70, 80, 111, 122, 128, 133, 137, 137, 141, 144, 146, 155, 160, 162, 171, 173, 186, 189, 195, 196, 206, 209, 227, 227, 242, 248, 250, 251, 276, 276, 279, 286, 291, 304, 308, 327, 329, 340, 354, 358, 388, 404, 409, 411, 414, 485, 503, 511, 523, 527, 536, 545, 558, 585, 590, 616, 627, 640, 660, 673, 677, 716, 717, 720, 730], "ζ = 1/4*": [12, 14, 35, 51, 55, 58, 68, 72, 84, 108, 123, 125, 133, 137, 138, 142, 145, 149, 155, 158, 160, 173, 175, 184, 189, 193, 194, 205, 209, 226, 228, 245, 245, 252, 254, 275, 277, 282, 285, 289, 300, 311, 326, 328, 338, 353, 361, 387, 403, 407, 412, 415, 486, 503, 512, 523, 526, 536, 545, 558, 585, 590, 615, 626, 640, 659, 673, 677, 717, 718, 720, 730], "ζ = 1/2": [19, 21, 51, 52, 53, 57, 68, 79, 87, 110, 116, 120, 134, 138, 138, 146, 149, 152, 154, 156, 156, 176, 177, 180, 189, 190, 194, 205, 210, 224, 228, 244, 250, 253, 257, 273, 281, 282, 282, 291, 295, 313, 323, 327, 337, 353, 364, 386, 403, 406, 413, 415, 486, 503, 512, 523, 526, 536, 544, 558, 586, 590, 615, 625, 640, 659, 673, 676, 718, 719, 720, 729]}, "(0, ζ, 0)": {"ζ = 0": [0, 0, 0, 49, 56, 62, 68, 70, 85, 111, 123, 128, 133, 137, 138, 141, 144, 146, 155, 160, 165, 173, 176, 186, 189, 195, 198, 206, 208, 227, 233, 246, 248, 251, 258, 275, 276, 279, 286, 303, 304, 307, 329, 331, 332, 343, 354, 358, 404, 409, 411, 414, 503, 511, 511, 523, 534, 543, 558, 585, 589, 590, 616, 635, 640, 643, 673, 697, 698, 716, 720, 734], "ζ = 1/4*": [24, 39, 59, 65, 66, 87, 87, 88, 89, 106, 111, 114, 118, 119, 135, 138, 141, 146, 153, 155, 161, 163, 178, 179, 191, 205, 208, 210, 219, 224, 236, 242, 251, 255, 262, 266, 284, 287, 295, 296, 306, 309, 329, 331, 335, 340, 353, 358, 397, 398, 427, 433, 495, 505, 521, 521, 542, 544, 558, 572, 595, 602, 616, 628, 636, 647, 662, 690, 699, 712, 727, 734], "ζ = 1/2": [54, 54, 73, 73, 81, 81, 90, 90, 95, 95, 110, 110, 115, 115, 136, 136, 143, 143, 153, 153, 166, 166, 186, 186, 189, 189, 211, 211, 217, 217, 230, 230, 251, 251, 276, 276, 290, 290, 299, 299, 309, 309, 332, 332, 343, 343, 350, 350, 392, 392, 442, 442, 497, 497, 520, 520, 548, 548, 562, 562, 607, 607, 616, 616, 638, 638, 672, 672, 705, 705, 733, 733]}, "(0, 0, ζ)": {"ζ = 0": [0, 0, 0, 49, 56, 62, 70, 73, 80, 111, 122, 128, 133, 137, 137, 141, 144, 146, 159, 160, 162, 171, 173, 186, 189, 195, 196, 206, 213, 227, 227, 242, 248, 251, 251, 276, 276, 279, 281, 286, 304, 325, 327, 329, 340, 349, 354, 358, 404, 409, 411, 440, 485, 503, 511, 523, 534, 536, 546, 558, 585, 616, 627, 640, 642, 673, 677, 697, 702, 716, 717, 720], "ζ = 1/4*": [16, 27, 41, 51, 63, 67, 73, 75, 89, 108, 119, 121, 125, 131, 136, 139, 145, 150, 158, 161, 163, 168, 171, 180, 193, 194, 197, 206, 215, 226, 235, 241, 248, 251, 253, 270, 273, 277, 281, 281, 309, 322, 326, 330, 344, 346, 356, 361, 405, 412, 414, 435, 490, 505, 507, 524, 528, 535, 550, 557, 594, 613, 628, 634, 650, 669, 682, 698, 699, 715, 718, 719], "ζ = 1/2": [38, 38, 49, 49, 68, 68, 91, 91, 97, 97, 114, 114, 116, 116, 137, 137, 152, 152, 159, 159, 165, 165, 173, 173, 190, 190, 205, 205, 221, 221, 239, 239, 251, 251, 259, 259, 272, 272, 279, 279, 316, 316, 329, 329, 346, 346, 359, 359, 412, 412, 424, 424, 498, 498, 514, 514, 531, 531, 555, 555, 606, 606, 631, 631, 661, 661, 690, 690, 706, 706, 720, 720]}}, "density_of_states": {"bin_width_cm-1": 40, "percent_of_modes": [1, 7, 9, 11, 8, 8, 7, 6, 8, 2, 5, 0, 5, 6, 1, 6, 3, 4, 3]}, "mean_frequency_cm-1": 322, "mean_frequency_by_element_cm-1": {"In": 169, "Te": 187, "O": 445, "F": 242}, "debye_temperature_of_the_mean_frequency_K": 618, "widest_gap_cm-1": 43, "branch_groups": [{"branches": 52, "range_cm-1": [0, 442], "kinetic_energy_percent": {"O": 34, "In": 23, "F": 22, "Te": 21}}, {"branches": 20, "range_cm-1": [485, 734], "kinetic_energy_percent": {"O": 93}}], "zero_point_energy_meV_per_atom": 59.9, "vibrational_free_energy_meV_per_atom": {"50 K": 60, "100 K": 57, "200 K": 45, "298 K": 26, "600 K": -72, "1000 K": -258}, "vibrational_entropy_J_per_K_mol_atoms": {"50 K": 2.2, "100 K": 6.8, "200 K": 15.8, "298 K": 23.0, "600 K": 38.3, "1000 K": 50.5}, "isochoric_heat_capacity_J_per_K_mol_atoms": {"50 K": 4.1, "100 K": 9.5, "200 K": 16.3, "298 K": 19.8, "600 K": 23.4, "1000 K": 24.3}, "isochoric_specific_heat_at_298_K_J_per_g_K": 0.384, "mean_on_site_force_constant_N_per_m": {"In": 265, "Te": 427, "O": 222, "F": 78}, "rms_displacement_along_one_axis_at_298_K_Å": {"In": 0.088, "Te": 0.087, "O": 0.106, "F": 0.131}, "rms_displacement_along_one_axis_at_0_K_Å": {"In": 0.035, "Te": 0.034, "O": 0.059, "F": 0.069}, "rms_displacement_by_axis_at_298_K_Å": {"In": {"a": 0.099, "b": 0.08, "c": 0.083}, "Te": {"a": 0.091, "b": 0.083, "c": 0.086}, "O": {"a": 0.122, "b": 0.098, "c": 0.096}, "F": {"a": 0.102, "b": 0.126, "c": 0.158}}}, "structure": {"cell": {"a": 8.135, "b": 5.359, "c": 7.87, "beta": 88.37}, "sites": [["In", "4e", 0.1379, 0.2276, 0.3238], ["Te", "4e", 0.2974, 0.706, 0.1359], ["O", "4e", 0.0988, 0.5994, 0.668], ["O", "4e", 0.161, 0.0766, 0.5695], ["O", "4e", 0.2707, 0.5656, 0.3576], ["F", "4e", 0.3777, 0.051, 0.2781]], "relaxed_in": "r²SCAN+rVV10", "starting_structure": "a measured one from the Crystallography Open Database"}, "ground_state": {"method": "r²SCAN+rVV10", "program": "dft", "energy_above_hull_meV_per_atom": 0, "magnetic_order": "none"}, "notes_on_the_results": {"notes": ["The zone's boundary is listed only where a wave doubles the cell. The softest mode there has 39% of its kinetic energy on Te, 38% on In and 17% on O, and moves the atoms mostly along b.", "The displacements are rough, since they rest on long waves that slide layers, chains or molecules past one another."]}, "run_times": {"this_property": ["r²SCAN+rVV10 single point (24 atoms, 32 k-points): 21 s on 4 vCPUs (AMD EPYC).", "r²SCAN+rVV10 single point, 162 runs: from 9 s (24 atoms, 32 k-points) to 52 s (48 atoms, 16 k-points) on 16 vCPUs, summing to 51 min.", "r²SCAN DFPT permittivity and Born charges with their ground state (24 atoms, 24 k-points, further k-points of its own for the field's response): 19 s on 16 vCPUs (AMD EPYC).", "phonopy, phonon spectrum and thermal properties from given force constants (24 atoms): 23 s on 4 vCPUs (Intel Xeon).", "phonopy, phonon density of states from given force constants (24 atoms): 7 s on 4 vCPUs (Intel Xeon).", "phonopy, phonon dispersion from given force constants (24 atoms): 2 s on 4 vCPUs (Intel Xeon).", "Together these used 14 vCPU-hours."]}}